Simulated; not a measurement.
{"formula": "KLiMg2Br6", "space_group": "C2/c", "property": "band gap", "method": {"name": "HSE06, without phonons or spin–orbit coupling, but for the values that name the coupling", "program": "dft"}, "notes": ["Coordinates of k are in the reciprocal axes of the conventional cell."], "values": {"band_gap_eV": 5.28, "gap_type": "indirect, but nearly direct", "valence_top_at": "zone-boundary point k = (1, 0, 0)", "conduction_bottom_at": "Γ", "least_direct_gap_eV": 5.3, "least_direct_gap_at": "Γ", "band_gap_with_spin_orbit_eV": 5.23}, "structure": {"cell": {"a": 14.064, "b": 12.503, "c": 7.814, "beta": 111.47}, "sites": [["K", "4e", 0, 0.148, 0.25], ["Li", "4e", 0, 0.8122, 0.25], ["Mg", "8f", 0.1894, 0.4299, 0.2033], ["Br", "8f", 0.127, 0.2603, 0.0402], ["Br", "8f", 0.1207, 0.0622, 0.6628], ["Br", "8f", 0.1285, 0.4182, 0.4742]], "relaxed_in": "r²SCAN+rVV10", "starting_structure": "a calculated one from the Alexandria database"}, "ground_state": {"method": "r²SCAN+rVV10", "program": "dft", "energy_above_hull_meV_per_atom": 94, "band_gap_eV": 4.66, "magnetic_order": "none"}, "notes_on_the_results": {"notes": ["The gap with spin–orbit coupling is HSE06's, less the 0.05 eV that the coupling takes from the gap in r²SCAN on this structure.", "In r²SCAN the coupling makes the gap direct."], "on_the_method": {"known_error": "In our tests on ten ionic halides to which it gave 4 to 6 eV, HSE06 was 1.1 to 2.6 eV narrower than the measured band gap."}}, "run_times": {"this_property": ["HSE06 single point with band energies (20 atoms, 12 k-points, bands at 3 k-points): 49 s on 16 vCPUs (Intel Xeon).", "r²SCAN single point (20 atoms, 18 k-points): 15 s on 4 vCPUs (Intel Xeon).", "r²SCAN single point (20 atoms, 75 k-points): 10 s on 16 vCPUs (Intel Xeon).", "r²SCAN single point with band energies, 2 runs (20 atoms, 18 k-points): 10 s (bands at 19 k-points) and 26 s (bands at 58 k-points) on 16 vCPUs (Intel Xeon).", "r²SCAN+SOC single point with band energies (20 atoms, 18 k-points, with a search for the band edges over many further k-points): 45 s on 16 vCPUs (Intel Xeon).", "Together these used 38 vCPU-minutes.", "Of these, the runs added for a study of the band edges with spin–orbit coupling (methods run: r²SCAN, r²SCAN+SOC) used 25 vCPU-minutes.", "A calculation may also rest on runs that weren't added for it."]}}